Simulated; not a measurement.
{"series": "A molecule breaks one of a surface atom's bonds (the etchant: HX; the proton's relay: none; the surface: Ge(111), with one H on each top Ge atom; the site: 1; the bond: to *Ge (a back bond); the atom's end groups: HX₂; the atom's bonds to the solid: 1; the added atom: Ge)", "what_changes": "the halogen X", "about": "These values are gathered from the members' own records, and the series may have further members that aren't given here. A pair of members is compared in the methods that have both. The methods disagree on it if two put it in opposite orders, each by more than any stated margin, and it's otherwise too close to tell if one is within that margin. Signs are counted likewise. A percentage is null where the mean size is within the margin. Agreement between methods doesn't show that they're right.", "quantities": [{"quantity": "the barrier from the lowest earlier minimum on the surface to the saddle, in eV", "methods_and_checks": ["Plane-wave PAW DFT on slabs in VASP 6.6.1, with no zero-point terms. A learned potential proposed the structures, r²SCAN+rVV10 converged them, and any other method is a single point on those. Where 17 saddles from the same search were set against experiments, mostly for small molecules on silicon and metals, r²SCAN+rVV10's energy from the gas was off by 0.38 eV on average (70% of their mean size), and too low in 16. Against seven measured activation energies of eliminations from silanes, halodisilanes and germanes in the gas, r²SCAN+rVV10 with zero-point terms was off by 0.18 eV on average (8%), and missed our mark on the changes between like reactions (0.28 eV off, or about 100% of their mean size). On those molecules ωB97M-V (7%) and CCSD(T) (5%) met our marks. The highest step of one atom's removal didn't predict the measured activation energies of eight whole etches of Si and SiO₂, and missed our mark. Three of those, all by halogens or their atoms, had a stage for which no path to a stable product was found, and the other five were off by 0.8 eV on average (about 80%). These checks, and any counts of repeated searches, are from calculations in our DFT code, another code. The quickest 26 of 28 steps that were searched afresh in both codes had the same sort of outcome, though in one a search found only a part of the path. Their r²SCAN+rVV10 barriers and other energies differed by a mean 0.018 eV (under 2%), and by at most 0.05 eV but for two reaction energies (0.13 and 0.28 eV), whose searches probably found different products. The other 2 weren't compared. RPBE has no dispersion term, so can put a state that dispersion binds, as it does a large adsorbed molecule, far too high. The methods' agreement is therefore also counted without it. A value “on a cluster” is a hybrid's on the slab, corrected to the named method on a cluster that is cut from it, and so isn't independent of that hybrid's."], "members": [{"member": "F", "r²SCAN+rVV10": 1.77, "HSE06-D3(BJ)": 2.01, "rev-vdW-DF2": 1.74, "RPBE": 1.93, "ωB97M-V on a cluster": 2.08}, {"member": "Cl", "note": "Its own record lists a doubt.", "r²SCAN+rVV10": 1.88, "HSE06-D3(BJ)": 2.02, "rev-vdW-DF2": 1.81, "RPBE": 1.97, "ωB97M-V on a cluster": 2.2}], "agreement": {"margin": 0.03, "all methods but RPBE and ωB97M-V on a cluster": {"on_each_member's_sign": {"agree": 2, "disagree": 0}, "on_each_pair's_order": {"agree": 0, "disagree": 0, "too_close_to_tell": 1}}, "all methods": {"on_each_member's_sign": {"agree": 2, "disagree": 0}, "on_each_pair's_order": {"agree": 0, "disagree": 0, "too_close_to_tell": 1}}, "HSE06-D3(BJ) against r²SCAN+rVV10": {"on_each_member's_sign": {"agree": 2, "disagree": 0}, "on_each_pair's_order": {"agree": 0, "disagree": 0, "too_close_to_tell": 1}, "mean_difference": 0.19, "mean_absolute_difference_as_percent_of_the_mean_size": 10.4, "mean_absolute_difference_in_changes_between_members_as_percent_of_their_mean_size": 90.9}, "rev-vdW-DF2 against r²SCAN+rVV10": {"on_each_member's_sign": {"agree": 2, "disagree": 0}, "on_each_pair's_order": {"agree": 1, "disagree": 0}, "mean_difference": -0.05, "mean_absolute_difference_as_percent_of_the_mean_size": 2.7, "mean_absolute_difference_in_changes_between_members_as_percent_of_their_mean_size": 36.4}, "RPBE against r²SCAN+rVV10": {"on_each_member's_sign": {"agree": 2, "disagree": 0}, "on_each_pair's_order": {"agree": 1, "disagree": 0}, "mean_difference": 0.125, "mean_absolute_difference_as_percent_of_the_mean_size": 6.8, "mean_absolute_difference_in_changes_between_members_as_percent_of_their_mean_size": 63.6}, "ωB97M-V on a cluster against r²SCAN+rVV10": {"on_each_member's_sign": {"agree": 2, "disagree": 0}, "on_each_pair's_order": {"agree": 1, "disagree": 0}, "mean_difference": 0.315, "mean_absolute_difference_as_percent_of_the_mean_size": 17.3, "mean_absolute_difference_in_changes_between_members_as_percent_of_their_mean_size": 9.1}}}, {"quantity": "the largest rise on the whole way from the reactants to the products, any desorption included, in eV", "methods_and_checks": ["Plane-wave PAW DFT on slabs in VASP 6.6.1, with no zero-point terms. A learned potential proposed the structures, r²SCAN+rVV10 converged them, and any other method is a single point on those. Where 17 saddles from the same search were set against experiments, mostly for small molecules on silicon and metals, r²SCAN+rVV10's energy from the gas was off by 0.38 eV on average (70% of their mean size), and too low in 16. Against seven measured activation energies of eliminations from silanes, halodisilanes and germanes in the gas, r²SCAN+rVV10 with zero-point terms was off by 0.18 eV on average (8%), and missed our mark on the changes between like reactions (0.28 eV off, or about 100% of their mean size). On those molecules ωB97M-V (7%) and CCSD(T) (5%) met our marks. The highest step of one atom's removal didn't predict the measured activation energies of eight whole etches of Si and SiO₂, and missed our mark. Three of those, all by halogens or their atoms, had a stage for which no path to a stable product was found, and the other five were off by 0.8 eV on average (about 80%). These checks, and any counts of repeated searches, are from calculations in our DFT code, another code. The quickest 26 of 28 steps that were searched afresh in both codes had the same sort of outcome, though in one a search found only a part of the path. Their r²SCAN+rVV10 barriers and other energies differed by a mean 0.018 eV (under 2%), and by at most 0.05 eV but for two reaction energies (0.13 and 0.28 eV), whose searches probably found different products. The other 2 weren't compared. RPBE has no dispersion term, so can put a state that dispersion binds, as it does a large adsorbed molecule, far too high. The methods' agreement is therefore also counted without it. A value “on a cluster” is a hybrid's on the slab, corrected to the named method on a cluster that is cut from it, and so isn't independent of that hybrid's."], "members": [{"member": "F", "r²SCAN+rVV10": 1.77, "HSE06-D3(BJ)": 2.01, "rev-vdW-DF2": 1.74, "RPBE": 1.93, "ωB97M-V on a cluster": 2.08}, {"member": "Cl", "note": "Its own record lists a doubt.", "r²SCAN+rVV10": 1.88, "HSE06-D3(BJ)": 2.02, "rev-vdW-DF2": 1.81, "RPBE": 1.97, "ωB97M-V on a cluster": 2.2}], "agreement": {"margin": 0.03, "all methods but RPBE and ωB97M-V on a cluster": {"on_each_member's_sign": {"agree": 2, "disagree": 0}, "on_each_pair's_order": {"agree": 0, "disagree": 0, "too_close_to_tell": 1}}, "all methods": {"on_each_member's_sign": {"agree": 2, "disagree": 0}, "on_each_pair's_order": {"agree": 0, "disagree": 0, "too_close_to_tell": 1}}, "HSE06-D3(BJ) against r²SCAN+rVV10": {"on_each_member's_sign": {"agree": 2, "disagree": 0}, "on_each_pair's_order": {"agree": 0, "disagree": 0, "too_close_to_tell": 1}, "mean_difference": 0.19, "mean_absolute_difference_as_percent_of_the_mean_size": 10.4, "mean_absolute_difference_in_changes_between_members_as_percent_of_their_mean_size": 90.9}, "rev-vdW-DF2 against r²SCAN+rVV10": {"on_each_member's_sign": {"agree": 2, "disagree": 0}, "on_each_pair's_order": {"agree": 1, "disagree": 0}, "mean_difference": -0.05, "mean_absolute_difference_as_percent_of_the_mean_size": 2.7, "mean_absolute_difference_in_changes_between_members_as_percent_of_their_mean_size": 36.4}, "RPBE against r²SCAN+rVV10": {"on_each_member's_sign": {"agree": 2, "disagree": 0}, "on_each_pair's_order": {"agree": 1, "disagree": 0}, "mean_difference": 0.125, "mean_absolute_difference_as_percent_of_the_mean_size": 6.8, "mean_absolute_difference_in_changes_between_members_as_percent_of_their_mean_size": 63.6}, "ωB97M-V on a cluster against r²SCAN+rVV10": {"on_each_member's_sign": {"agree": 2, "disagree": 0}, "on_each_pair's_order": {"agree": 1, "disagree": 0}, "mean_difference": 0.315, "mean_absolute_difference_as_percent_of_the_mean_size": 17.3, "mean_absolute_difference_in_changes_between_members_as_percent_of_their_mean_size": 9.1}}}, {"quantity": "the saddle's energy from the gas, in eV", "methods_and_checks": ["Plane-wave PAW DFT on slabs in VASP 6.6.1, with no zero-point terms. A learned potential proposed the structures, r²SCAN+rVV10 converged them, and any other method is a single point on those. Where 17 saddles from the same search were set against experiments, mostly for small molecules on silicon and metals, r²SCAN+rVV10's energy from the gas was off by 0.38 eV on average (70% of their mean size), and too low in 16. Against seven measured activation energies of eliminations from silanes, halodisilanes and germanes in the gas, r²SCAN+rVV10 with zero-point terms was off by 0.18 eV on average (8%), and missed our mark on the changes between like reactions (0.28 eV off, or about 100% of their mean size). On those molecules ωB97M-V (7%) and CCSD(T) (5%) met our marks. The highest step of one atom's removal didn't predict the measured activation energies of eight whole etches of Si and SiO₂, and missed our mark. Three of those, all by halogens or their atoms, had a stage for which no path to a stable product was found, and the other five were off by 0.8 eV on average (about 80%). These checks, and any counts of repeated searches, are from calculations in our DFT code, another code. The quickest 26 of 28 steps that were searched afresh in both codes had the same sort of outcome, though in one a search found only a part of the path. Their r²SCAN+rVV10 barriers and other energies differed by a mean 0.018 eV (under 2%), and by at most 0.05 eV but for two reaction energies (0.13 and 0.28 eV), whose searches probably found different products. The other 2 weren't compared. RPBE has no dispersion term, so can put a state that dispersion binds, as it does a large adsorbed molecule, far too high. The methods' agreement is therefore also counted without it. A value “on a cluster” is a hybrid's on the slab, corrected to the named method on a cluster that is cut from it, and so isn't independent of that hybrid's."], "members": [{"member": "F", "r²SCAN+rVV10": 1.39, "HSE06-D3(BJ)": 1.67, "rev-vdW-DF2": 1.4, "RPBE": 1.79, "ωB97M-V on a cluster": 1.74}, {"member": "Cl", "note": "Its own record lists a doubt.", "r²SCAN+rVV10": 1.64, "HSE06-D3(BJ)": 1.75, "rev-vdW-DF2": 1.57, "RPBE": 2.0, "ωB97M-V on a cluster": 1.95}], "agreement": {"margin": 0.03, "all methods but RPBE and ωB97M-V on a cluster": {"on_each_member's_sign": {"agree": 2, "disagree": 0}, "on_each_pair's_order": {"agree": 1, "disagree": 0}}, "all methods": {"on_each_member's_sign": {"agree": 2, "disagree": 0}, "on_each_pair's_order": {"agree": 1, "disagree": 0}}, "HSE06-D3(BJ) against r²SCAN+rVV10": {"on_each_member's_sign": {"agree": 2, "disagree": 0}, "on_each_pair's_order": {"agree": 1, "disagree": 0}, "mean_difference": 0.195, "mean_absolute_difference_as_percent_of_the_mean_size": 12.9, "mean_absolute_difference_in_changes_between_members_as_percent_of_their_mean_size": 68.0}, "rev-vdW-DF2 against r²SCAN+rVV10": {"on_each_member's_sign": {"agree": 2, "disagree": 0}, "on_each_pair's_order": {"agree": 1, "disagree": 0}, "mean_difference": -0.03, "mean_absolute_difference_as_percent_of_the_mean_size": 2.6, "mean_absolute_difference_in_changes_between_members_as_percent_of_their_mean_size": 32.0}, "RPBE against r²SCAN+rVV10": {"on_each_member's_sign": {"agree": 2, "disagree": 0}, "on_each_pair's_order": {"agree": 1, "disagree": 0}, "mean_difference": 0.38, "mean_absolute_difference_as_percent_of_the_mean_size": 25.1, "mean_absolute_difference_in_changes_between_members_as_percent_of_their_mean_size": 16.0}, "ωB97M-V on a cluster against r²SCAN+rVV10": {"on_each_member's_sign": {"agree": 2, "disagree": 0}, "on_each_pair's_order": {"agree": 1, "disagree": 0}, "mean_difference": 0.33, "mean_absolute_difference_as_percent_of_the_mean_size": 21.8, "mean_absolute_difference_in_changes_between_members_as_percent_of_their_mean_size": 16.0}}}, {"quantity": "the adsorption energy, in eV", "methods_and_checks": ["Plane-wave PAW DFT on slabs in VASP 6.6.1, with no zero-point terms. A learned potential proposed the structures, r²SCAN+rVV10 converged them, and any other method is a single point on those. Where 17 saddles from the same search were set against experiments, mostly for small molecules on silicon and metals, r²SCAN+rVV10's energy from the gas was off by 0.38 eV on average (70% of their mean size), and too low in 16. Against seven measured activation energies of eliminations from silanes, halodisilanes and germanes in the gas, r²SCAN+rVV10 with zero-point terms was off by 0.18 eV on average (8%), and missed our mark on the changes between like reactions (0.28 eV off, or about 100% of their mean size). On those molecules ωB97M-V (7%) and CCSD(T) (5%) met our marks. The highest step of one atom's removal didn't predict the measured activation energies of eight whole etches of Si and SiO₂, and missed our mark. Three of those, all by halogens or their atoms, had a stage for which no path to a stable product was found, and the other five were off by 0.8 eV on average (about 80%). These checks, and any counts of repeated searches, are from calculations in our DFT code, another code. The quickest 26 of 28 steps that were searched afresh in both codes had the same sort of outcome, though in one a search found only a part of the path. Their r²SCAN+rVV10 barriers and other energies differed by a mean 0.018 eV (under 2%), and by at most 0.05 eV but for two reaction energies (0.13 and 0.28 eV), whose searches probably found different products. The other 2 weren't compared. RPBE has no dispersion term, so can put a state that dispersion binds, as it does a large adsorbed molecule, far too high. The methods' agreement is therefore also counted without it. A value “on a cluster” is a hybrid's on the slab, corrected to the named method on a cluster that is cut from it, and so isn't independent of that hybrid's."], "members": [{"member": "F", "r²SCAN+rVV10": -0.38, "HSE06-D3(BJ)": -0.34, "rev-vdW-DF2": -0.34, "RPBE": -0.14, "ωB97M-V on a cluster": -0.33}, {"member": "Cl", "note": "Its own record lists a doubt.", "r²SCAN+rVV10": -0.24, "HSE06-D3(BJ)": -0.27, "rev-vdW-DF2": -0.24, "RPBE": 0.03, "ωB97M-V on a cluster": -0.25}], "agreement": {"margin": 0.03, "all methods but RPBE and ωB97M-V on a cluster": {"on_each_member's_sign": {"agree": 2, "disagree": 0}, "on_each_pair's_order": {"agree": 1, "disagree": 0}}, "all methods": {"on_each_member's_sign": {"agree": 1, "disagree": 0, "too_close_to_tell": 1}, "on_each_pair's_order": {"agree": 1, "disagree": 0}}, "HSE06-D3(BJ) against r²SCAN+rVV10": {"on_each_member's_sign": {"agree": 2, "disagree": 0}, "on_each_pair's_order": {"agree": 1, "disagree": 0}, "mean_difference": 0.005, "mean_absolute_difference_as_percent_of_the_mean_size": 11.3, "mean_absolute_difference_in_changes_between_members_as_percent_of_their_mean_size": 50.0}, "rev-vdW-DF2 against r²SCAN+rVV10": {"on_each_member's_sign": {"agree": 2, "disagree": 0}, "on_each_pair's_order": {"agree": 1, "disagree": 0}, "mean_difference": 0.02, "mean_absolute_difference_as_percent_of_the_mean_size": 6.5, "mean_absolute_difference_in_changes_between_members_as_percent_of_their_mean_size": 28.6}, "RPBE against r²SCAN+rVV10": {"on_each_member's_sign": {"agree": 1, "disagree": 0, "too_close_to_tell": 1}, "on_each_pair's_order": {"agree": 1, "disagree": 0}, "mean_difference": 0.255, "mean_absolute_difference_as_percent_of_the_mean_size": 82.3, "mean_absolute_difference_in_changes_between_members_as_percent_of_their_mean_size": 21.4}, "ωB97M-V on a cluster against r²SCAN+rVV10": {"on_each_member's_sign": {"agree": 2, "disagree": 0}, "on_each_pair's_order": {"agree": 1, "disagree": 0}, "mean_difference": 0.02, "mean_absolute_difference_as_percent_of_the_mean_size": 9.7, "mean_absolute_difference_in_changes_between_members_as_percent_of_their_mean_size": 42.9}}}, {"quantity": "the reaction energy, in eV", "methods_and_checks": ["Plane-wave PAW DFT on slabs in VASP 6.6.1, with no zero-point terms. A learned potential proposed the structures, r²SCAN+rVV10 converged them, and any other method is a single point on those. Where 17 saddles from the same search were set against experiments, mostly for small molecules on silicon and metals, r²SCAN+rVV10's energy from the gas was off by 0.38 eV on average (70% of their mean size), and too low in 16. Against seven measured activation energies of eliminations from silanes, halodisilanes and germanes in the gas, r²SCAN+rVV10 with zero-point terms was off by 0.18 eV on average (8%), and missed our mark on the changes between like reactions (0.28 eV off, or about 100% of their mean size). On those molecules ωB97M-V (7%) and CCSD(T) (5%) met our marks. The highest step of one atom's removal didn't predict the measured activation energies of eight whole etches of Si and SiO₂, and missed our mark. Three of those, all by halogens or their atoms, had a stage for which no path to a stable product was found, and the other five were off by 0.8 eV on average (about 80%). These checks, and any counts of repeated searches, are from calculations in our DFT code, another code. The quickest 26 of 28 steps that were searched afresh in both codes had the same sort of outcome, though in one a search found only a part of the path. Their r²SCAN+rVV10 barriers and other energies differed by a mean 0.018 eV (under 2%), and by at most 0.05 eV but for two reaction energies (0.13 and 0.28 eV), whose searches probably found different products. The other 2 weren't compared. RPBE has no dispersion term, so can put a state that dispersion binds, as it does a large adsorbed molecule, far too high. The methods' agreement is therefore also counted without it. A value “on a cluster” is a hybrid's on the slab, corrected to the named method on a cluster that is cut from it, and so isn't independent of that hybrid's."], "members": [{"member": "F", "r²SCAN+rVV10": 0.08, "HSE06-D3(BJ)": 0.24, "rev-vdW-DF2": 0.16, "RPBE": -0.12, "ωB97M-V on a cluster": 0.1}, {"member": "Cl", "note": "Its own record lists a doubt.", "r²SCAN+rVV10": 0.12, "HSE06-D3(BJ)": 0.36, "rev-vdW-DF2": 0.21, "RPBE": -0.26, "ωB97M-V on a cluster": 0.25}], "agreement": {"margin": 0.03, "all methods but RPBE and ωB97M-V on a cluster": {"on_each_member's_sign": {"agree": 2, "disagree": 0}, "on_each_pair's_order": {"agree": 1, "disagree": 0}}, "all methods": {"on_each_member's_sign": {"agree": 0, "disagree": 2}, "on_each_pair's_order": {"agree": 0, "disagree": 1}}, "HSE06-D3(BJ) against r²SCAN+rVV10": {"on_each_member's_sign": {"agree": 2, "disagree": 0}, "on_each_pair's_order": {"agree": 1, "disagree": 0}, "mean_difference": 0.2, "mean_absolute_difference_as_percent_of_the_mean_size": 200.0, "mean_absolute_difference_in_changes_between_members_as_percent_of_their_mean_size": 200.0}, "rev-vdW-DF2 against r²SCAN+rVV10": {"on_each_member's_sign": {"agree": 2, "disagree": 0}, "on_each_pair's_order": {"agree": 1, "disagree": 0}, "mean_difference": 0.085, "mean_absolute_difference_as_percent_of_the_mean_size": 85.0, "mean_absolute_difference_in_changes_between_members_as_percent_of_their_mean_size": 25.0}, "RPBE against r²SCAN+rVV10": {"on_each_member's_sign": {"agree": 0, "disagree": 2}, "on_each_pair's_order": {"agree": 0, "disagree": 1}, "mean_difference": -0.29, "mean_absolute_difference_as_percent_of_the_mean_size": 290.0, "mean_absolute_difference_in_changes_between_members_as_percent_of_their_mean_size": 450.0}, "ωB97M-V on a cluster against r²SCAN+rVV10": {"on_each_member's_sign": {"agree": 2, "disagree": 0}, "on_each_pair's_order": {"agree": 1, "disagree": 0}, "mean_difference": 0.075, "mean_absolute_difference_as_percent_of_the_mean_size": 75.0, "mean_absolute_difference_in_changes_between_members_as_percent_of_their_mean_size": 275.0}}}]}